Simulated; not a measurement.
{"formula": "Sr6N2Te3", "space_group": "I4/mmm", "property": "lattice thermal conductivity", "of": {"temperature_K": 300}, "method": {"name": "the phonons' Boltzmann equation with three-phonon, four-phonon and isotope scattering, and wave-like tunnelling between branches, on forces from r²SCAN+rVV10", "program": "The DFT code, phono3py 4.13 and FourPhonon 1.3, with our own scripts for the force constants", "known_error": "In our test of r²SCAN near 300 K on 44 crystals that are bonded in three dimensions, it lay typically 13% above single crystals' measured values and 50% above polycrystals', and one in ten was off by a factor of 2."}, "notes": ["The crystal is taken as perfectly ordered, and any mixing of its elements on one kind of site, as in a solid solution, would usually lower the conductivity, and greatly if their masses differ widely.", "The conductivity is a mean over directions, for the perfect lattice as it is at 0 K, whether or not that survives to this temperature.", "The force constants were fitted to the forces in 80 randomly displaced supercells, with Born charges found by perturbation theory with r²SCAN.", "The strongest bonds set the cubic forces' share, which says little of a loosely held atom.", "The carriers' medians are weighted by the heat that each mode carries, and that of the free path needn't be the product of the other two. These medians follow whichever modes still carry the heat, so more scattering can raise them.", "Branches are counted from the lowest at each wavevector.", "The phonons' mesh has 726 wavevectors, and a listed mode's share of the heat is that of all its equivalent wavevectors together. The modes nearest Γ also stand for the longer waves that the mesh misses, so their shares, and those of the lowest frequencies, depend on the mesh.", "Tunnelling between branches is in the conductivity, and is left out of the shares of the heat and of the medians.", "An element's sites are numbered in the order in which the structure lists them.", "Wavevectors q are in the reciprocal axes of the conventional cell.", "The values leave out spin–orbit coupling.", "The remaining notes are on the crystal's structure and ground state.", "Without spin–orbit coupling, a narrow gap in r²SCAN+rVV10 of a compound of Sb, Te, Hg or Tl can be too wide as well as too narrow."], "caution": "The crystal's structure or ground state is in some doubt; see the notes after the results.", "values": {"conductivity_W_per_m_K": 2.1, "conductivity_by_axis_W_per_m_K": {"a": 2.5, "b": 2.5, "c": 1.3}, "isotopically_pure_conductivity_W_per_m_K": 2.2, "conductivity_in_100_nm_grains_W_per_m_K": 1.7, "conductivity_by_axis_within_one_100_nm_grain_W_per_m_K": {"a": 2.2, "b": 2.2, "c": 0.84}, "frequency_below_which_heat_is_carried_in_100_nm_grains_cm-1": {"50%": 67, "90%": 323}, "percent_of_heat_by_the_lowest_three_branches_in_100_nm_grains": 36, "lattice_thermal_diffusivity_mm2_per_s": 1.7, "isochoric_heat_capacity_MJ_per_m3_K": 1.28, "heat_carriers": {"median_free_path_nm": 9.5, "median_speed_km_per_s": 1.9, "median_lifetime_ps": 6.2, "percent_of_heat_capacity_that_carries_half_the_heat": 3.8}, "frequency_below_which_heat_is_carried_cm-1": {"50%": 54, "90%": 295}, "percent_of_heat_by_frequency_cm-1": {"0 to 50": 46, "50 to 100": 22, "100 to 150": 18, "150 to 200": 3, "200 to 250": 0, "250 to 300": 1, "300 to 350": 4, "350 to 400": 4, "over 400": 2}, "percent_of_heat_by_branch": {"1": 15, "2": 16, "3": 14, "4": 6, "5": 7, "6": 2, "7 to 33": 39}, "modes_that_carry_the_most_heat": [{"branch": 1, "at": "q = (1/11, 0, 0)", "equivalent_wavevectors": 4, "frequency_cm-1": 12, "speed_km_per_s": 2.0, "lifetime_ps": 89, "percent_of_heat": 2.6}, {"branch": 3, "at": "q = (0, 0, 1/3)", "equivalent_wavevectors": 2, "frequency_cm-1": 17, "speed_km_per_s": 4.0, "lifetime_ps": 68, "percent_of_heat": 2.4}, {"branch": 3, "at": "q = (1/11, 0, 1/3)", "equivalent_wavevectors": 8, "frequency_cm-1": 27, "speed_km_per_s": 3.4, "lifetime_ps": 17, "percent_of_heat": 2.3}, {"branch": 2, "at": "q = (0, 0, 1/3)", "equivalent_wavevectors": 2, "frequency_cm-1": 8, "speed_km_per_s": 1.9, "lifetime_ps": 290, "percent_of_heat": 2.1}, {"branch": 1, "at": "q = (0, 0, 1/3)", "equivalent_wavevectors": 2, "frequency_cm-1": 8, "speed_km_per_s": 1.9, "lifetime_ps": 290, "percent_of_heat": 2.1}, {"branch": 2, "at": "q = (1/11, 0, 1/3)", "equivalent_wavevectors": 8, "frequency_cm-1": 18, "speed_km_per_s": 2.5, "lifetime_ps": 28, "percent_of_heat": 2.1}, {"branch": 3, "at": "q = (1/11, 1/11, 1/3)", "equivalent_wavevectors": 8, "frequency_cm-1": 38, "speed_km_per_s": 3.7, "lifetime_ps": 12, "percent_of_heat": 1.7}, {"branch": 2, "at": "q = (1/11, 0, 0)", "equivalent_wavevectors": 4, "frequency_cm-1": 17, "speed_km_per_s": 2.7, "lifetime_ps": 33, "percent_of_heat": 1.7}], "heat_capacity_weighted_anharmonic_linewidth_percent_of_frequency": 2.5, "cubic_forces_at_classical_thermal_displacements_percent_of_harmonic": 18, "four_phonon_percent_of_heat_carrying_phonons_scattering": 11, "tunnelling_percent_of_conductivity": 7}, "structure": {"cell": {"a": 5.017, "c": 26.652}, "sites": [["Sr", "4e", 0, 0, 0.3079], ["Sr", "8g", 0, 0.5, 0.0852], ["N", "4e", 0, 0, 0.3957], ["Te", "2a", 0, 0, 0], ["Te", "4e", 0, 0, 0.179]], "relaxed_in": "r²SCAN+rVV10", "starting_structure": "a calculated one from the Alexandria database"}, "ground_state": {"method": "r²SCAN+rVV10", "program": "dft", "energy_above_hull_meV_per_atom": 70, "magnetic_order": "none"}, "notes_on_the_results": {"notes": ["The conductivity would be 14% higher without four-phonon scattering, and 1% lower in the relaxation-time approximation.", "Our own correction for the longest sound waves, which phono3py's mesh samples poorly, gives 7% of the conductivity.", "The grains' walls are taken to scatter every phonon. The conductivity in grains includes 0.16 W/(m K) of tunnelling, which was calculated again with the walls' scattering added to the modes' widths. The values by axis within one grain include tunnelling.", "Tunnelling isn't calculated again for the mean values without four-phonon scattering and with one isotope of each element, but is held at 0.16 W/(m K).", "By the fitted force constants, the lowest optical mode at Γ is 38 cm⁻¹, moving the atoms mostly perpendicular to c, with 55% of its kinetic energy on Sr (29% on Sr2 and 26% on Sr1) and 42% on Te (42% on Te2); and the lowest mode of the waves that double the cell, at the zone-boundary point q = (0, 0, 1), is 19 cm⁻¹, moving the atoms mostly perpendicular to c, with 56% of its kinetic energy on Sr (42% on Sr2 and 14% on Sr1) and 41% on Te (24% on Te2 and 17% on Te1). Under 40 cm⁻¹ the fit can be off by tens of cm⁻¹, and can hide a weak instability. A mode can be low because its atoms are heavy, so these shares needn't show which atom is held most loosely.", "A separate calculation of its harmonic spectrum, by frozen waves, found no imaginary mode at its own wavevectors.", "The remaining notes are on the crystal's structure and ground state.", "The crystal lies 70 meV per atom above another structure of this formula, one built by analogy with a form of Ca₆N₂Te₃, in space group R-3c."]}, "run_times": {"this_property": ["Drawing of randomly displaced supercells: 1 s on 4 vCPUs (AMD EPYC).", "r²SCAN+rVV10 single point, 84 runs: from 13 s (55 atoms, 4 k-points) to 58 s (55 atoms, 20 k-points) on 16 vCPUs (AMD EPYC), summing to 28 min.", "r²SCAN DFPT permittivity and Born charges with their ground state (11 atoms, 72 k-points, further k-points of its own for the field's response): 33 s on 16 vCPUs (AMD EPYC).", "phono3py and FourPhonon, phonon Boltzmann transport with three-phonon scattering and randomly sampled four-phonon processes, after a fit of force constants to given forces (11 atoms, 726 three-phonon q-points): 2.5 min on 16 vCPUs (Intel Xeon).", "Together these used 8.2 vCPU-hours."]}}